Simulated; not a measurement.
{"formula": "AgWAsO6", "space_group": "P-31c", "property": "band gap", "method": {"name": "HSE06, without phonons or spin–orbit coupling, but for the values that name the coupling", "program": "dft", "known_error": "In our tests on nine compounds of Cu with an early transition metal, HSE06 was usually too wide, by 0.3 eV on average, and in two such oxides of Ag it was within 0.25."}, "notes": ["The change that spin–orbit coupling makes to the gap is from HSE06 made self-consistent with it."], "values": {"band_gap_eV": 1.55, "gap_type": "indirect", "valence_top_at": "M", "conduction_bottom_at": "Γ", "least_direct_gap_eV": 1.75, "least_direct_gap_at": "Γ", "band_gap_with_spin_orbit_eV": 1.52, "least_direct_gap_with_spin_orbit_eV": 1.7}, "structure": {"cell": {"a": 5.051, "c": 10.262}, "sites": [["Ag", "2b", 0, 0, 0], ["W", "2c", "1/3", "2/3", 0.25], ["As", "2d", "2/3", "1/3", 0.25], ["O", "12i", 0.0123, 0.3911, 0.6485]], "relaxed_in": "r²SCAN", "starting_structure": "a calculated one from the Alexandria database"}, "ground_state": {"method": "r²SCAN", "program": "dft", "energy_above_hull_meV_per_atom": 100, "band_gap_eV": 0.48, "band_gap_with_spin_orbit_eV": 0.44, "magnetic_order": "none"}, "run_times": {"this_property": ["HSE06 single point with band energies (18 atoms, 75 k-points, bands at 4 k-points): 43 s on 16 vCPUs (AMD EPYC).", "HSE06 single point (18 atoms, 32 k-points): 15 s on 16 vCPUs (AMD EPYC).", "HSE06+SOC single point (18 atoms, 32 k-points): 1.9 min on 16 vCPUs (AMD EPYC).", "Together these used 46 vCPU-minutes."]}}